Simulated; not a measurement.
{"film": "amorphous In–Ga–Zn oxide (In:Ga:Zn = 3:1:2)", "defect": "one F in place of an O", "series": "F atoms in place of O in amorphous In–Ga–Zn oxide (In:Ga:Zn = 3:1:2), from site to site", "method": "Plane-wave PAW DFT in our DFT code, at the one k-point (¼, ¼, ¼) and at the film's own fixed lattice. r²SCAN found the structures, with the middle of a smooth cutoff at 330 eV in the searches and then at 540 eV. HSE06, DD-PBE0 and HISS are single points at those structures, at 510 eV. DD-PBE0 has 1/ε∞ = 0.26 of exact exchange, by the film's calculated ε∞, and HISS is a double range-separated hybrid. An even number of electrons was relaxed without spin, and then tested for a lower magnetic state in r²SCAN, but not in the hybrids. \"HSE06, relaxed\" is no single point, but has each structure converged again in HSE06. At each charge DFT relaxed starting structures about the site. Where a first round of those gave a form of the wanted sort, with an even number of electrons, a learned potential proposed more. The lowest form of that sort was taken, which needn't be the lowest in the cell. Where hops were searched, it then settled, step by step, into any lower minimum that it reaches with its charge kept, either over less than 0.2 eV or, if that minimum is no hop away, by a way no higher than its lowest hop. The film wasn't annealed about it. At +1 it's the ion F⁻ at the chosen O's site, or within 2.5 Å of it. At −1, r²SCAN searched for a form that traps two further electrons on metals, of which one lies within 4.2 Å of that site or of the ion. Where there is none, or the level (+1/−1) lies over the conduction edge, it's a shallow donor as far as this search shows, and any such trap is at most metastable. Its starts had the ion at or beside its site, so that form and level are for an ion that has had no time to diffuse away. Parting into a neutral vacancy and a distant ion is often lower, and is estimated apart, where both were calculated. That adds the vacancy's formation energy to that of the added ion that is its cell's lowest in r²SCAN, with no interaction or barrier. Charge 0 wasn't searched, since all three traps of one electron that we tested gave it to the band in a larger cell. A formation energy has the Fermi level at the same method's conduction edge, counts F from ½F₂ and O from ½O₂ at rest, and has Kumagai and Oba's correction for a charge's images. A level (q/q′) is the Fermi level at which those charges' lowest forms tie. Unless they say otherwise, levels are counted from the same method's conduction edge in the perfect cell, with its atoms at rest, so a positive one is in the band. The valence edge is that cell's highest filled level, and a level under it means that the holes would rather be in the band. Two charges' forms may lie at different places, and what is calculated from both then includes the energy of that move. The edges are from a 2×2×2 mesh through Γ. Electrons that spread over more than a quarter of the atoms are the band's, and give no value. Atoms' charges and spins, lengths and harmonic wavenumbers are r²SCAN's, the last with all but the defect's own atoms held. A free energy adds the ideal gases, those atoms' modes and an O₂'s spin states, less the chosen O's three modes for each O of the film that those atoms include or replace, and no other change in the film's vibrations or edges. To see whether the glass itself had relaxed, each of r²SCAN's forms was undone and relaxed, which can miss a gain. A form one hop away wasn't, and may include one. It's the end of a hop that was recorded, and others may end lower. In, Ga and Zn count as bonded to O, F or N within 2.65, 2.35 and 2.5 Å, and to Cl within 0.35 more. Two anions are bonded within 2.1 Å, or 2.3 with Cl. A metal's count of O leaves out an added O₂. Its bond to O is broken or made if it passes that length by 0.15 Å on both sides. Coordinates are in Å from the middle of the defect's anions, or from the O that has most of a lone hole, as are a form's distances to the chosen site and to other forms. The film's change leaves out any atom that is added or taken out, with its bonds.", "film's_making": "The film is modelled by 7 cubic, periodic and stoichiometric cells of 168 atoms, with no surface and no hydrogen of their own. A learned potential cooled each from a melt, at 10 K/ps from 1,900 to 700 K, at no pressure. 1 more of this film's cells was dropped for beginning to crystallise. r²SCAN relaxed the cells to zero pressure, though a cube keeps a shear stress of about 1 GPa, and aged them: it put a vacancy (neutral, and +2) or a proton at each O, or a hydride beside each metal atom, relaxed, undid that and relaxed again, and kept any form that was over 0.04 eV lower with no O–O or metal–metal bond. A wider search can still find lower ones. A sputtered or ALD film isn't made so, and its structure may differ.", "known_errors": "At 30 sites of ten such defects in three compositions, r²SCAN's search was repeated with up to twice the starts and other random shakes. Of their 55 forms, 51 kept their energy within 0.05 eV. The other four differed by 0.3 to 0.5 eV (20 to 35% of r²SCAN's mean gap), two each way, so a search can miss a lower form. The two that fell were among the five traps beside F or Cl, so the level (+1/−1) may well be too high, there by 0.15 eV. In cells four times as large, relaxed again in r²SCAN at the lower cutoff and with no new search, 55 formation energies moved by 0.13 eV, and 39 levels by 0.12 (root mean squares; both about 9% of that gap). Those of charged added O, of two holes and of two trapped electrons moved by up to 0.5. At the same structures, 16 r²SCAN levels differed in VASP by 0.04 eV, and 47 formation energies by 0.08 (root mean squares; 3 and 6% of that gap). From each method's conduction edge, 27 two-electron levels of added O, and of N, F or Cl in an O's place, lay on average 0.60 eV higher in r²SCAN than in the RPA with G₀W₀'s edge, and 0.42 higher in HSE06 (20 and 14% of G₀W₀'s gap). DD-PBE0's and HISS's differed from the RPA's by 2 and 4% of it (root mean squares).", "lab_check": "No energy or level of this defect in an amorphous film was compared with a measurement, so those and their trends with composition are unchecked. In crystals, the enthalpies of making ZnF₂ and GaF₃ from their metals' oxides and F₂, with O₂ given off, were compared with measured ones, at 298 K and with r²SCAN's harmonic modes. HSE06's were 2.5% off (0.05 eV for each F; a root mean square), within our bar of 0.2 eV, r²SCAN's and DD-PBE0's 3%, and HISS's 6%. In crystalline In₂O₃ and ZnO, r²SCAN's search found no form that traps further electrons. That agrees with measured films of In₂O₃ and (Mg,Zn)O, in which F is a shallow donor, though most of their F gives no carrier. HSE06's gap of amorphous InGaZnO₄ is 21% under measured ones, and DD-PBE0's and HISS's are 8 to 9% over.", "cell": {"atoms": "In36 Ga12 Zn24 O96", "side_Å": 13.04, "film's_density_g/cm³": 6.19}, "site": "cell 3, site 82 (In3), an O that was chosen at random, apart from its cell's others", "that_O_in_the_perfect_film": {"its_metals_(and_how_many_O_each_has)": "In at 2.03 Å (5 O), In at 2.05 Å (6 O), In at 2.08 Å (6 O)", "Bader_charge_e": -1.27, "electron's_potential_energy_over_the_mean_at_O_eV": 0.18, "atoms_within_3.5_Å_of_it_xyz": "O 0.00 0.00 0.00; In -0.83 -0.60 1.76; In 1.56 -0.78 -1.08; In -1.16 1.21 -1.23; O -2.35 1.27 0.62; O 0.57 0.23 -2.80; O 0.21 -2.34 -1.92; O -0.23 -2.88 0.96; O 2.64 -1.60 0.66; O 0.19 2.76 -1.53; O 3.04 0.73 -0.91; O -0.83 1.07 3.03; O -2.35 -0.16 -2.43"}, "cell's_gap_eV": {"r²SCAN": 1.14, "HSE06": 2.22, "DD-PBE0": 3.0, "HISS": 3.11, "HSE06, relaxed": 2.29}, "calculated_static_permittivity_in_the_correction": 13.9, "charges": [{"charge": "+1", "starting_structures": "24", "it_is": "a fluoride ion", "its_anions": [{"atom": "F", "its_metals_(and_how_many_O_each_has)": "In at 2.14 Å (5 O), In at 2.16 Å (5 O), In at 2.26 Å (5 O)", "Bader_charge_e": -0.78}], "from_the_chosen_site_Å": 0.13, "film's_change": {"furthest_move": "Zn by 0.16 Å"}, "atoms_within_3.5_Å_xyz": "F 0.00 0.00 0.00; In -1.00 -0.70 1.76; In 1.57 -0.85 -1.22; In -1.25 1.22 -1.42; O -2.34 1.16 0.46; O 0.45 0.22 -2.77; O -0.36 -2.82 0.88; O 2.51 -1.62 0.55; O 0.14 -2.33 -1.96; O 0.14 2.71 -1.56; O 2.93 0.72 -0.95; O -0.96 1.01 2.91; O -2.43 -0.20 -2.50; O 0.44 -1.56 3.09", "its_own_atoms'_wavenumbers_cm⁻¹": [426, 317, 152], "formation_energy_eV": {"r²SCAN": -1.11, "HSE06": -0.85, "DD-PBE0": -0.51, "HISS": -0.47, "HSE06, relaxed": -0.8}, "of_which_the_images'_correction_in_r²SCAN_eV": 0.12, "to_add_for_a_free_energy_eV": {"against": "1 bar of F₂ and 0.2 bar of O₂", "100 °C": -0.06}}, {"charge": "−1", "starting_structures": "40, of which 31 shared their charge with a band, or had no bond to hold it", "it_is": "a fluoride ion, with two electrons trapped near it", "its_anions": [{"atom": "F", "its_metals_(and_how_many_O_each_has)": "Ga at 1.98 Å (4 O), In at 2.23 Å (5 O)", "Bader_charge_e": -0.81}], "trapped_electrons": {"of_the_highest_filled_level": "In with 5 O has 20% (and gains 0.57 e), In with 5 O has 14% (and gains 0.42 e)", "closest_of_those_metals": "In–In at 3.11 Å, against 3.71 in the perfect film"}, "from_the_chosen_site_Å": 1.76, "film's_change": {"furthest_move": "O by 0.80 Å", "move_over_0.5_Å": "1 O", "bonds_made": "1 Ga–O"}, "atoms_within_3.5_Å_xyz": "F 0.00 0.00 0.00; Ga 0.13 1.96 -0.16; In -1.72 -0.41 -1.35; O -0.98 1.52 -1.76; O 2.05 1.69 0.12; In 0.84 -2.40 -0.85; O -0.98 2.24 1.25; O 2.50 -1.01 -0.94; O -2.83 -0.44 0.50; In -1.20 -2.27 1.50; O -0.10 -1.31 -2.69; Ga 2.88 0.74 -1.29; O -1.36 -0.65 2.89; In -2.46 0.97 2.06", "its_own_atoms'_wavenumbers_cm⁻¹": [340, 310, 195], "trapped_electrons'_Kohn–Sham_level_from_the_conduction_edge_eV": {"r²SCAN": -0.17, "HSE06": -0.65, "DD-PBE0": -1.35, "HISS": -1.06, "HSE06, relaxed": -0.87}, "formation_energy_eV": {"r²SCAN": 1.03, "HSE06": 0.94, "DD-PBE0": 0.62, "HISS": 0.93, "HSE06, relaxed": 0.86}, "of_which_the_images'_correction_in_r²SCAN_eV": 0.07, "to_add_for_a_free_energy_eV": {"against": "1 bar of F₂ and 0.2 bar of O₂", "100 °C": -0.06}}], "between_the_charges'_forms_in_r²SCAN_Å": {"+1 and −1": 1.7}, "levels_from_the_conduction_edge_eV": {"(+1/−1)": {"r²SCAN": 1.07, "HSE06": 0.89, "DD-PBE0": 0.56, "HISS": 0.7, "HSE06, relaxed": 0.83}}, "stablest_of_these_charges_at_the_conduction_edge,_before_any_hop": {"r²SCAN": "+1", "HSE06": "+1", "DD-PBE0": "+1", "HISS": "+1", "HSE06, relaxed": "+1"}, "those_methods_agree_on_it": true, "formation_energy_of_this_site's_bare_vacancy,_before_any_settling_elsewhere,_by_charge_eV": {"+2": {"r²SCAN": 4.19, "HSE06": 4.42, "DD-PBE0": 5.13, "HISS": 5.52, "HSE06, relaxed": 4.44}, "0": {"r²SCAN": 3.59, "HSE06": 3.39, "DD-PBE0": 3.43, "HISS": 3.87, "HSE06, relaxed": 3.39}}, "energy_of_filling_it_from_½F₂,_with_electrons_at_the_conduction_edge_eV": {"from charge 0 to +1": {"r²SCAN": -4.7, "HSE06": -4.24, "DD-PBE0": -3.94, "HISS": -4.34, "HSE06, relaxed": -4.19}, "from charge +2 to +1": {"r²SCAN": -5.3, "HSE06": -5.26, "DD-PBE0": -5.64, "HISS": -5.98, "HSE06, relaxed": -5.25}}, "if_it_parts_into_that_vacancy_and_a_distant_ion": {"added_ions_compared_in_this_cell": 2, "formation_energy_of_the_lowest_at_−1_eV": {"r²SCAN": -3.61, "HSE06": -3.68, "DD-PBE0": -4.05, "HISS": -4.4, "HSE06, relaxed": -3.62}, "its_sum_with_the_neutral_vacancy's_eV": {"r²SCAN": -0.02, "HSE06": -0.29, "DD-PBE0": -0.61, "HISS": -0.53, "HSE06, relaxed": -0.23}, "that_sum_over_the_searched_form_at_−1_eV": {"r²SCAN": -1.06, "HSE06": -1.22, "DD-PBE0": -1.24, "HISS": -1.46, "HSE06, relaxed": -1.09}, "level_(+1/−1)_with_that_sum,_from_the_conduction_edge_eV": {"r²SCAN": 0.54, "HSE06": 0.28, "DD-PBE0": -0.05, "HISS": -0.03, "HSE06, relaxed": 0.29}}, "notes": ["At charge −1, in r²SCAN, the highest filled level lies over the conduction edge or within 0.3 eV of it, so in a larger cell the band may take its electrons.", "In r²SCAN, HSE06, DD-PBE0, HISS and relaxed HSE06 it's a shallow donor here, unless the ion can leave its site behind, and this form at −1 is at most metastable."], "note_on_the_runs": "A run of rough relaxations has up to four, with the time of all and the steps of the longest.", "run_times": ["rough r²SCAN relaxations of a search, in our DFT code, 22 runs (168 atoms): 108 to 1,749 s each on 4 vCPUs (AMD EPYC, Intel Xeon).", "relaxations with a learned potential, and not DFT (168 atoms): 5 s on one shared H100.", "r²SCAN relaxation and single point, in our DFT code, 3 runs (168 atoms): 272 to 755 s each on 8 vCPUs (AMD EPYC, Intel Xeon).", "single points in HSE06, DD-PBE0, HISS, with the search for lower states, in our DFT code, 2 runs (168 atoms): 53 s each on one H100.", "HSE06 relaxation and single point, in our DFT code, 2 runs (168 atoms): 24 to 29 s each on one H100.", "r²SCAN force constants by finite differences, in our DFT code, 3 runs (168 atoms): 176 to 281 s each on 8 vCPUs (AMD EPYC).", "the molecule F₂ in each method, with its modes, in our DFT code (2 atoms): 148 s on 8 vCPUs (AMD EPYC).", "the molecule O₂ in each method, in our DFT code (2 atoms): 46 s on one H200.", "rough r²SCAN relaxations of a search, in our DFT code (168 atoms): 52 s on 8 vCPUs (AMD EPYC).", "single points in HSE06, DD-PBE0, HISS, with the search for lower states, in our DFT code (168 atoms): 52 s on one H200.", "HSE06 relaxation and single point, in our DFT code (168 atoms): 31 s on one H200.", "single points in r²SCAN, HSE06, DD-PBE0, HISS, with the search for lower states, in our DFT code (168 atoms): 130 s on one H200.", "single points in HSE06, with the search for lower states, in our DFT code (168 atoms): 42 s on one H200."]}